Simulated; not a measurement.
{"formula": "Au4SnGe2", "space_group": "C2/m", "property": "Bader charges", "method": {"name": "r²SCAN, with Bader's analysis of the density", "program": "our DFT code", "known_error": "In our tests on over 100 crystals, our DFT code's and VASP's mean charges of an element differed by 0.01 e in the median, and by about 0.3 e at most, in perchlorates, where our DFT code's match a calculation with all the electrons."}, "notes": ["Sites are numbered by element in the order of the structure's list, and are given only where an element's atoms differ by 0.05 e or more.", "A Bader charge is not an oxidation state: in a salt it's usually smaller, and in an alloy it also counts how the atoms share the space.", "Our own script averages the atoms' charges, and gives any maximum of the density on a bond between two like atoms of a non-metal or metalloid to those atoms.", "Electrons between the atoms, as in an electride, count as an atom's unless the density has a maximum there.", "The values leave out spin–orbit coupling."], "structure": {"cell": {"a": 13.527, "b": 3.968, "c": 11.153, "beta": 104.08}, "sites": [["Au", "2a", 0, 0, 0], ["Au", "2d", 0, 0.5, 0.5], ["Au", "4i", 0.1238, 0, 0.8177], ["Au", "4i", 0.2238, 0, 0.0776], ["Au", "4i", 0.3398, 0, 0.6357], ["Sn", "4i", 0.3003, 0, 0.3408], ["Ge", "4i", 0.0285, 0, 0.355], ["Ge", "4i", 0.3885, 0, 0.8759]], "relaxed_in": "r²SCAN", "starting_structure": "a calculated one from the Alexandria database"}, "values": {"mean_charges_e": {"Au": -0.47, "Sn": 0.78, "Ge": 0.54}, "charges_of_unlike_sites_e": {"Au1": -0.34, "Au2": -0.64, "Au3": -0.38, "Au4": -0.37, "Au5": -0.63}, "mean_basin_volumes_Å3": {"Au": 22.5, "Sn": 20.7, "Ge": 17.2}}, "ground_state": {"method": "r²SCAN", "program": "our DFT code", "energy_above_hull_meV_per_atom": 93, "magnetic_order": "none"}, "notes_on_the_results": {"notes": ["The remaining notes are on the crystal's structure and ground state.", "The crystal's relaxation began in space group P-1 with 14 atoms in the primitive cell, and ended within 0.03 Å of the higher symmetry of space group C2/m."]}, "run_times": {"this_property": ["Our DFT code, r²SCAN single point with Bader charges (14 atoms, 378 k-points): 56 s on 16 vCPUs (Intel Xeon)."]}}